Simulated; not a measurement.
{"formula": "Ca3SeS2", "space_group": "Immm", "property": "electronic permittivity and Born charges", "method": {"name": "HSE06 perturbation theory, with the ions held, on the structure from r²SCAN", "program": "dft", "known_error": "In our tests of HSE06 on 19 crystals without moments, the electronic permittivity was typically 2% from the measured one, and at worst 35% too low."}, "notes": ["The indices and the reflectance, at normal incidence, hold well below the gap and above the vibrations, and the polarisability is by Clausius and Mossotti's relation. A single permittivity is a mean over directions, and the single index and the reflectance follow from the mean electronic permittivity. The principal indices are listed lowest first, and the birefringence is their spread.", "Tensors have x along a and y in the plane of a and b, and a Born tensor is that of the atom at its site's listed position, with a row for each direction of the field. An element's sites are numbered in the structure's order.", "The structure's stability wasn't tested in HSE06.", "The remaining notes are on the crystal's structure and ground state.", "The gap in r²SCAN is typically 20 to 30% too narrow, by our tests."], "caution": "Some of these results are doubtful; see the notes after them.", "structure": {"cell": {"a": 4.08, "b": 5.783, "c": 12.256}, "sites": [["Ca", "2a", 0, 0, 0], ["Ca", "4i", 0, 0, 0.3273], ["Se", "2d", 0.5, 0, 0.5], ["S", "4j", 0.5, 0, 0.1661]], "relaxed_in": "r²SCAN", "starting_structure": "a calculated one from the Alexandria database"}, "values": {"electronic_permittivity": 4.62, "refractive_index": 2.15, "principal_refractive_indices": [2.149, 2.15, 2.151], "birefringence": 0.002, "reflectance_below_the_gap": 0.133, "electronic_polarisability_Å3_per_formula_unit": 18.9, "electronic_permittivity_tensor": [[4.63, 0, 0], [0, 4.62, 0], [0, 0, 4.62]], "born_charges_e": [{"site": "Ca1", "mean": 2.31, "tensor": [[2.28, 0, 0], [0, 2.39, 0], [0, 0, 2.27]]}, {"site": "Ca2", "mean": 2.31, "tensor": [[2.33, 0, 0], [0, 2.27, 0], [0, 0, 2.34]]}, {"site": "Se", "mean": -2.2, "tensor": [[-2.2, 0, 0], [0, -2.21, 0], [0, 0, -2.2]]}, {"site": "S", "mean": -2.37, "tensor": [[-2.37, 0, 0], [0, -2.36, 0], [0, 0, -2.38]]}]}, "ground_state": {"method": "r²SCAN", "program": "dft", "energy_above_hull_meV_per_atom": 9, "magnetic_order": "none"}, "notes_on_the_results": {"notes": ["Those differ slightly, which adds to the error of any difference between the runs, and can by itself fail a check.", "The field's first k-mesh was too coarse, so HSE06's response is from a finer one."]}, "run_times": {"this_property": ["HSE06 single point (6 atoms, 16 k-points): 7 s on 16 vCPUs (Intel Xeon).", "HSE06 DFPT permittivity and Born charges with their ground state (6 atoms, 16 k-points): 2.6 min on 16 vCPUs (Intel Xeon).", "HSE06 DFPT permittivity and Born charges with their ground state (6 atoms, 72 k-points, further k-points of its own for the field's response): 74 s on 16 vCPUs (Intel Xeon).", "Together these used 64 vCPU-minutes."]}}